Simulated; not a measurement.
{"formula": "TiFe2Al5", "space_group": "I4/mmm", "property": "electric field gradients and quadrupole couplings", "method": {"name": "r²SCAN", "program": "dft", "known_error": "In our tests on 74 crystals, none a known magnet or with a U, 83 quadrupole couplings lay typically 10% from the measured ones, but small ones can be far off, and in four salts with nearly degenerate d orbitals Fe's Mössbauer splittings were mostly 1.6 to 3 times too large."}, "notes": ["The gradients are for atoms at rest. Vzz is the tensor's principal value of largest size. A coupling is the size of eQVzz/h, for the isotope's tabulated quadrupole moment Q (Stone, IAEA, INDC(NDS)-0833, 2021). A site's number counts its element's sites in the structure's order.", "The gradients are those of the magnetic state, whose order, uneven filling of the orbitals or slight distortion can give a site a gradient or an asymmetry that the structure's symmetry forbids. Where it makes a site's atoms differ, the largest is given. An NQR line leaves out the hyperfine field of that order, which would split it.", "The remaining notes are on the crystal's structure and ground state.", "r²SCAN puts the magnetic metals Cr, Fe and Co too low in energy beside many of their compounds, so one that has been made can seem unstable, most of all where that element is among its competing phases.", "r²SCAN can give a metal moments that are too large, or that the real one lacks, and can choose the wrong order."], "caution": "Some of these results are doubtful; see the notes after them.", "structure": {"cell": {"a": 3.843, "c": 15.294}, "sites": [["Ti", "2a", 0, 0, 0], ["Fe", "4e", 0, 0, 0.2471], ["Al", "2b", 0, 0, 0.5], ["Al", "8g", 0, 0.5, 0.1352]], "relaxed_in": "r²SCAN", "starting_structure": "a calculated one from the Alexandria database"}, "values": {"sites": {"Ti": {"Vzz_1e21_V_per_m2": -0.16, "asymmetry": 0.0, "isotope": "49Ti", "quadrupole_coupling_size_MHz": 0.955, "highest_NQR_line_MHz": 0.205}, "Fe": {"Vzz_1e21_V_per_m2": 0.18, "asymmetry": 0.0}, "Al1": {"Vzz_1e21_V_per_m2": 2.76, "asymmetry": 0.0, "Vzz_axis": "along c", "isotope": "27Al", "quadrupole_coupling_size_MHz": 9.79, "highest_NQR_line_MHz": 2.94}, "Al2": {"Vzz_1e21_V_per_m2": 1.15, "asymmetry": 0.43, "Vzz_axis": "at right angles to c", "isotope": "27Al", "quadrupole_coupling_size_MHz": 4.08, "highest_NQR_line_MHz": 1.18}}}, "ground_state": {"method": "r²SCAN", "program": "dft", "energy_above_hull_meV_per_atom": 22, "magnetic_order": "ferromagnetic"}, "notes_on_the_results": {"notes": ["By Löwdin's projections, Al1's p orbital along the axis of Vzz holds 0.62 electrons, and the two across it 0.80 each on average; Al2's p orbital along the axis of Vzz holds 0.74 electrons, and the two across it 0.84 each on average. These counts move charge from anions to cations, so they compare only between sites with like neighbours, and to about 0.03 electron. In our tests an imbalance of under 0.2 electron followed the gradient poorly.", "At Ti and Fe, a coarser mesh of k-points may change the gradient by up to a quarter, or by 0.04 × 10²¹ V/m² where it is small."]}, "run_times": {"this_property": ["r²SCAN single point with electric field gradients, 2 runs (8 atoms, spin-polarised): 22 s (1,728 k-points) and 41 s (3,888 k-points) on 16 vCPUs (AMD EPYC).", "r²SCAN single point (8 atoms, 1,152 k-points, spin-polarised): 18 s on 16 vCPUs (AMD EPYC).", "Together these used 22 vCPU-minutes."]}}